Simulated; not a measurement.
{"formula": "CuGePSe", "space_group": "R3m", "property": "Bader charges", "method": {"name": "r²SCAN, with Bader's analysis of the density", "program": "our DFT code", "known_error": "In our tests on over 100 crystals, our DFT code's and VASP's mean charges of an element differed by 0.01 e in the median, and by about 0.3 e at most, in perchlorates, where our DFT code's match a calculation with all the electrons."}, "notes": ["A Bader charge is not an oxidation state: in a salt it's usually smaller, and in an alloy it also counts how the atoms share the space.", "Our own script averages the atoms' charges, and gives any maximum of the density on a bond between two like atoms of a non-metal or metalloid to those atoms.", "Electrons between the atoms, as in an electride, count as an atom's unless the density has a maximum there.", "The remaining notes are on the crystal's structure and ground state.", "r²SCAN puts Cu's and Ag's filled d levels too high, so such a compound's gap is typically 0.6 to 1.1 eV too narrow, and can close."], "structure": {"cell": {"a": 3.845, "c": 19.057}, "sites": [["Cu", "3a", 0, 0, 0], ["Ge", "3a", 0, 0, 0.4991], ["P", "3a", 0, 0, 0.1153], ["Se", "3a", 0, 0, 0.6228]], "relaxed_in": "r²SCAN", "starting_structure": "a calculated one from the Materials Project"}, "values": {"mean_charges_e": {"Cu": 0.39, "Ge": 0.76, "P": -0.53, "Se": -0.62}, "mean_basin_volumes_Å3": {"Cu": 14.3, "Ge": 17.6, "P": 23.5, "Se": 26.1}}, "ground_state": {"method": "r²SCAN", "program": "our DFT code", "energy_above_hull_meV_per_atom": 24, "magnetic_order": "none"}, "run_times": {"this_property": ["Our DFT code, r²SCAN single point with Bader charges (4 atoms, 2,916 k-points): 28 s on 4 vCPUs (AMD EPYC)."]}}